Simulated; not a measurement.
{"material": "Cd₀.₂₅Mg₀.₇₅S₀.₃₁₂₅Se₀.₆₈₇₅/In₀.₃₇₅Ga₀.₆₂₅As₀.₈₁₂₅Sb₀.₁₈₇₅ on InP(110)", "family": "junctions between semiconductors of different families", "design": {"substrate": "InP", "face": "110", "first": "Cd0.25Mg0.75S0.3125Se0.6875", "second": "In0.375Ga0.625As0.8125Sb0.1875"}, "junction": "Cd₀.₂₅Mg₀.₇₅S₀.₃₁₂₅Se₀.₆₈₇₅/In₀.₃₇₅Ga₀.₆₂₅As₀.₈₁₂₅Sb₀.₁₈₇₅ on InP(110)", "substrate": "InP", "face": "110", "method": "VASP. Each layer is strained to the substrate's lattice and relaxed in r²SCAN+rVV10. Its band edges are HSE06's, plus the shift that spin–orbit coupling gives the valence edge in r²SCAN. A superlattice of the two, relaxed in r²SCAN, lines them up. An alloy's conduction edge is the centre of its lowest unfolded valley. Its valence edge comes from the centre of its cell's three top levels, split again by the standard three-band formula, with its parents' calculated splitting under this strain and the cell's own strength of spin–orbit coupling.", "check_against_measurements": {"summary": "Against 14 measured junctions between families, the barrier for holes missed by 0.38 eV on average and by up to 0.75. Ten have germanium or its tin alloy as one side, six of them from one laboratory, and all ten steps came out too large in size. Only two join a III–V to a II–VI, and both came out about 0.2 eV too small. The other two, with silicon and copper chloride, came out 0.6 eV too small, and silicon-rich layers were left out of these rules after that was seen. Ten were measured on (001), where the offset depends on the interface's make-up, and all were calculated on (110). Barriers for electrons missed by 0.34 on average, their changes were no better than predicting none, and the gaps weren't scored.", "properties": {"barrier for holes": {"bar": "missed, with values 0.38 eV off on average against a bar of 0.34, though its error in a change is 0.17 where predicting no change has 0.49", "least_change_taken_as_resolved": "0.65 eV"}}, "failed": {"barrier for electrons": "an error in a change of 0.34 eV, against a bar of 0.17 and 0.33 for predicting no change"}}, "limits": "The atoms are at rest and the interfaces abrupt. Each layer is taken as coherent and uniform, whether or not it could be grown so. This method's gaps are mostly too small, by up to about 0.3 eV in cubic III–V compounds, 0.5 in cubic II–VI ones and 0.9 in ZnO, so it can close a narrow gap that is really open. Real interfaces between families mix and dope each other, which is left out. Against the centre of the top levels in cells of 256 atoms, in r²SCAN without spin–orbit coupling, an alloy's valence edge was mostly within 0.04 eV, but up to 0.12 too low in alloys of very unlike anions, whose highest, partly localised level lay up to 0.18 above it. The small cell also mixes the valleys, so the conduction edge can lie 0.3 eV above the cell's lowest level, and is then uncertain by about 0.1.", "definition": "A barrier is the step in energy that a carrier meets in passing from the first layer into the second, as the mean of the superlattice's two interfaces. For electrons it is the second layer's conduction edge less the first's, and for holes the first layer's valence edge less the second's.", "barriers_eV": {"HSE06": {"electrons": -0.604, "holes": -1.867}, "HSE06 with spin–orbit coupling": {"electrons": -0.604, "holes": -1.909}}, "alignment_as_calculated": "of type I, with both carriers in the second layer, though its smaller barrier is near enough to zero for the method's error to change the type", "first_layer": {"material": "Cd0.25Mg0.75S0.3125Se0.6875", "cell": "one special quasirandom structure of 32 atoms", "unstrained_a_by_Vegards_law_A": 5.892, "mean_strain_in_plane_percent": -0.12, "strain_along_growth_axis_percent": 0.02, "mean_tensile_stress_in_plane_GPa": -0.1, "mean_bond_lengths_A": {"Cd–S": 2.549, "Cd–Se": 2.64, "Mg–S": 2.47, "Mg–Se": 2.559}, "band_gap_eV": {"HSE06": 3.129, "HSE06 with spin–orbit coupling": 3.036}, "HSE06_valleys_above_conduction_edge_eV": {"Γ": [0.0], "X": [1.12, 1.13, 1.12], "Δ": [1.29, 1.29, 1.27], "L": [1.69, 1.7, 1.67, 1.68]}, "splitting_of_top_two_valence_bands_from_its_parents_under_this_strain_eV": 0.008, "small_cells_own_highest_level_above_the_valence_edge_eV": 0.019, "structure_before_relaxing": {"cell_A": [[8.323, 0.0, 0.0], [0.0, 11.77, 0.0], [0.0, 0.0, 8.338]], "symbols": ["Cd", "Se", "Mg", "Se", "Mg", "S", "Cd", "Se", "Mg", "S", "Mg", "Se", "Mg", "Se", "Cd", "S", "Mg", "Se", "Mg", "Se", "Mg", "Se", "Cd", "Se", "Mg", "Se", "Mg", "S", "Mg", "Se", "Mg", "S"], "positions_A": [[0.0, 0.0, 1.042], [0.0, 1.471, 3.127], [2.081, 2.942, 3.127], [2.081, 4.414, 1.042], [0.0, 0.0, 5.212], [0.0, 1.471, 7.296], [2.081, 2.942, 7.296], [2.081, 4.414, 5.212], [0.0, 5.885, 1.042], [0.0, 7.356, 3.127], [2.081, 8.828, 3.127], [2.081, 10.299, 1.042], [0.0, 5.885, 5.212], [0.0, 7.356, 7.296], [2.081, 8.828, 7.296], [2.081, 10.299, 5.212], [4.161, 0.0, 1.042], [4.161, 1.471, 3.127], [6.242, 2.942, 3.127], [6.242, 4.414, 1.042], [4.161, 0.0, 5.212], [4.161, 1.471, 7.296], [6.242, 2.942, 7.296], [6.242, 4.414, 5.212], [4.161, 5.885, 1.042], [4.161, 7.356, 3.127], [6.242, 8.828, 3.127], [6.242, 10.299, 1.042], [4.161, 5.885, 5.212], [4.161, 7.356, 7.296], [6.242, 8.828, 7.296], [6.242, 10.299, 5.212]]}, "structure_after_relaxing": {"cell_A": [[8.323, 0.0, 0.0], [0.0, 11.77, 0.0], [0.0, 0.0, 8.334]], "symbols": ["Cd", "Se", "Mg", "Se", "Mg", "S", "Cd", "Se", "Mg", "S", "Mg", "Se", "Mg", "Se", "Cd", "S", "Mg", "Se", "Mg", "Se", "Mg", "Se", "Cd", "Se", "Mg", "Se", "Mg", "S", "Mg", "Se", "Mg", "S"], "positions_A": [[-0.074, -0.007, 1.019], [-0.022, 1.458, 3.208], [2.086, 2.892, 3.122], [2.06, 4.452, 1.089], [-0.01, -0.086, 5.262], [-0.009, 1.372, 7.226], [2.037, 2.896, 7.279], [2.064, 4.463, 5.144], [0.0, 5.985, 1.111], [-0.01, 7.437, 3.125], [2.019, 8.833, 3.216], [2.105, 10.285, 1.115], [-0.002, 5.977, 5.111], [-0.071, 7.359, 7.273], [2.083, 8.867, 7.235], [2.061, 10.342, 5.151], [4.235, -0.087, 1.095], [4.178, 1.414, 3.159], [6.228, 2.935, 3.127], [6.263, 4.457, 1.084], [4.176, -0.148, 5.202], [4.173, 1.324, 7.298], [6.288, 2.916, 7.268], [6.258, 4.473, 5.144], [4.16, 5.917, 1.049], [4.173, 7.438, 3.123], [6.306, 8.89, 3.138], [6.206, 10.227, 1.054], [4.163, 5.915, 5.17], [4.236, 7.357, 7.27], [6.243, 8.944, 7.278], [6.266, 10.283, 5.2]]}}, "second_layer": {"material": "In0.375Ga0.625As0.8125Sb0.1875", "cell": "one special quasirandom structure of 32 atoms", "unstrained_a_by_Vegards_law_A": 5.899, "mean_strain_in_plane_percent": -0.24, "strain_along_growth_axis_percent": -0.01, "mean_tensile_stress_in_plane_GPa": -0.5, "mean_bond_lengths_A": {"Ga–As": 2.475, "Ga–Sb": 2.616, "In–As": 2.621, "In–Sb": 2.738}, "band_gap_eV": {"HSE06": 0.658, "HSE06 with spin–orbit coupling": 0.523}, "HSE06_valleys_above_conduction_edge_eV": {"Γ": [0.0], "L": [0.74, 0.72, 0.72, 0.71], "Δ": [1.25, 1.25, 1.09], "X": [1.25, 1.25, 1.1]}, "splitting_of_top_two_valence_bands_from_its_parents_under_this_strain_eV": 0.019, "small_cells_own_highest_level_above_the_valence_edge_eV": 0.053, "structure_before_relaxing": {"cell_A": [[8.323, 0.0, 0.0], [0.0, 11.77, 0.0], [0.0, 0.0, 8.354]], "symbols": ["In", "As", "Ga", "As", "Ga", "As", "Ga", "As", "In", "As", "Ga", "As", "In", "Sb", "Ga", "As", "Ga", "As", "In", "As", "Ga", "As", "In", "Sb", "In", "As", "Ga", "As", "Ga", "As", "Ga", "Sb"], "positions_A": [[0.0, 0.0, 1.044], [0.0, 1.471, 3.133], [2.081, 2.942, 3.133], [2.081, 4.414, 1.044], [0.0, 0.0, 5.221], [0.0, 1.471, 7.31], [2.081, 2.942, 7.31], [2.081, 4.414, 5.221], [0.0, 5.885, 1.044], [0.0, 7.356, 3.133], [2.081, 8.828, 3.133], [2.081, 10.299, 1.044], [0.0, 5.885, 5.221], [0.0, 7.356, 7.31], [2.081, 8.828, 7.31], [2.081, 10.299, 5.221], [4.161, 0.0, 1.044], [4.161, 1.471, 3.133], [6.242, 2.942, 3.133], [6.242, 4.414, 1.044], [4.161, 0.0, 5.221], [4.161, 1.471, 7.31], [6.242, 2.942, 7.31], [6.242, 4.414, 5.221], [4.161, 5.885, 1.044], [4.161, 7.356, 3.133], [6.242, 8.828, 3.133], [6.242, 10.299, 1.044], [4.161, 5.885, 5.221], [4.161, 7.356, 7.31], [6.242, 8.828, 7.31], [6.242, 10.299, 5.221]]}, "structure_after_relaxing": {"cell_A": [[8.323, 0.0, 0.0], [0.0, 11.77, 0.0], [0.0, 0.0, 8.342]], "symbols": ["In", "As", "Ga", "As", "Ga", "As", "Ga", "As", "In", "As", "Ga", "As", "In", "Sb", "Ga", "As", "Ga", "As", "In", "As", "Ga", "As", "In", "Sb", "In", "As", "Ga", "As", "Ga", "As", "Ga", "Sb"], "positions_A": [[0.039, -0.066, 1.043], [0.134, 1.445, 3.209], [2.14, 2.885, 3.143], [2.109, 4.205, 1.056], [0.136, 0.031, 5.215], [0.136, 1.445, 7.221], [2.13, 2.895, 7.286], [2.218, 4.329, 5.2], [0.062, 5.816, 1.126], [0.03, 7.557, 3.078], [2.107, 8.899, 3.134], [2.194, 10.227, 1.055], [0.154, 5.942, 5.115], [0.018, 7.543, 7.335], [2.181, 8.974, 7.285], [2.1, 10.318, 5.197], [4.1, -0.049, 1.059], [4.039, 1.338, 3.107], [6.205, 2.786, 3.101], [6.225, 4.377, 1.063], [4.04, 0.035, 5.2], [4.048, 1.339, 7.322], [6.223, 2.813, 7.337], [6.138, 4.526, 5.204], [4.105, 5.904, 1.047], [4.105, 7.444, 3.195], [6.194, 8.823, 3.076], [6.11, 10.272, 1.058], [4.036, 6.022, 5.209], [4.091, 7.442, 7.232], [6.092, 8.882, 7.358], [6.234, 10.378, 5.205]]}}, "superlattice_before_relaxing": {"cell_A": [[8.323, 0.0, 0.0], [0.0, 11.77, 0.0], [0.0, 0.0, 33.352]], "symbols": ["Cd", "Se", "Mg", "Se", "Mg", "S", "Cd", "Se", "Mg", "S", "Mg", "Se", "Mg", "Se", "Cd", "S", "Mg", "Se", "Mg", "Se", "Mg", "Se", "Cd", "Se", "Mg", "Se", "Mg", "S", "Mg", "Se", "Mg", "S", "Cd", "Se", "Mg", "Se", "Mg", "S", "Cd", "Se", "Mg", "S", "Mg", "Se", "Mg", "Se", "Cd", "S", "Mg", "Se", "Mg", "Se", "Mg", "Se", "Cd", "Se", "Mg", "Se", "Mg", "S", "Mg", "Se", "Mg", "S", "In", "As", "Ga", "As", "Ga", "As", "Ga", "As", "In", "As", "Ga", "As", "In", "Sb", "Ga", "As", "Ga", "As", "In", "As", "Ga", "As", "In", "Sb", "In", "As", "Ga", "As", "Ga", "As", "Ga", "Sb", "In", "As", "Ga", "As", "Ga", "As", "Ga", "As", "In", "As", "Ga", "As", "In", "Sb", "Ga", "As", "Ga", "As", "In", "As", "Ga", "As", "In", "Sb", "In", "As", "Ga", "As", "Ga", "As", "Ga", "Sb"], "positions_A": [[8.249, 11.763, 1.019], [8.3, 1.458, 3.208], [2.086, 2.892, 3.122], [2.06, 4.452, 1.089], [8.313, 11.684, 5.262], [8.314, 1.372, 7.226], [2.037, 2.896, 7.279], [2.064, 4.463, 5.144], [0.0, 5.985, 1.111], [8.312, 7.437, 3.125], [2.019, 8.833, 3.216], [2.105, 10.285, 1.115], [8.32, 5.977, 5.111], [8.252, 7.359, 7.273], [2.083, 8.867, 7.235], [2.061, 10.342, 5.151], [4.235, 11.683, 1.095], [4.178, 1.414, 3.159], [6.228, 2.935, 3.127], [6.263, 4.457, 1.084], [4.176, 11.622, 5.202], [4.173, 1.324, 7.298], [6.288, 2.916, 7.268], [6.258, 4.473, 5.144], [4.16, 5.917, 1.049], [4.173, 7.438, 3.123], [6.306, 8.89, 3.138], [6.206, 10.227, 1.054], [4.163, 5.915, 5.17], [4.236, 7.357, 7.27], [6.243, 8.944, 7.278], [6.266, 10.283, 5.2], [8.249, 11.763, 9.353], [8.3, 1.458, 11.543], [2.086, 2.892, 11.456], [2.06, 4.452, 9.423], [8.313, 11.684, 13.596], [8.314, 1.372, 15.56], [2.037, 2.896, 15.613], [2.064, 4.463, 13.478], [0.0, 5.985, 9.445], [8.312, 7.437, 11.459], [2.019, 8.833, 11.55], [2.105, 10.285, 9.449], [8.32, 5.977, 13.445], [8.252, 7.359, 15.607], [2.083, 8.867, 15.569], [2.061, 10.342, 13.485], [4.235, 11.683, 9.43], [4.178, 1.414, 11.494], [6.228, 2.935, 11.461], [6.263, 4.457, 9.418], [4.176, 11.622, 13.536], [4.173, 1.324, 15.632], [6.288, 2.916, 15.602], [6.258, 4.473, 13.478], [4.16, 5.917, 9.383], [4.173, 7.438, 11.457], [6.306, 8.89, 11.472], [6.206, 10.227, 9.388], [4.163, 5.915, 13.504], [4.236, 7.357, 15.604], [6.243, 8.944, 15.613], [6.266, 10.283, 13.534], [0.039, 11.704, 17.711], [0.134, 1.445, 19.877], [2.14, 2.885, 19.811], [2.109, 4.205, 17.724], [0.136, 0.031, 21.883], [0.136, 1.445, 23.889], [2.13, 2.895, 23.954], [2.218, 4.329, 21.869], [0.062, 5.816, 17.795], [0.03, 7.557, 19.747], [2.107, 8.899, 19.802], [2.194, 10.227, 17.723], [0.154, 5.942, 21.783], [0.018, 7.543, 24.003], [2.181, 8.974, 23.953], [2.1, 10.318, 21.865], [4.1, 11.721, 17.727], [4.039, 1.338, 19.775], [6.205, 2.786, 19.769], [6.225, 4.377, 17.731], [4.04, 0.035, 21.869], [4.048, 1.339, 23.99], [6.223, 2.813, 24.005], [6.138, 4.526, 21.872], [4.105, 5.904, 17.715], [4.105, 7.444, 19.864], [6.194, 8.823, 19.745], [6.11, 10.272, 17.726], [4.036, 6.022, 21.877], [4.091, 7.442, 23.9], [6.092, 8.882, 24.026], [6.234, 10.378, 21.873], [0.039, 11.704, 26.053], [0.134, 1.445, 28.219], [2.14, 2.885, 28.153], [2.109, 4.205, 26.066], [0.136, 0.031, 30.225], [0.136, 1.445, 32.231], [2.13, 2.895, 32.296], [2.218, 4.329, 30.211], [0.062, 5.816, 26.136], [0.03, 7.557, 28.089], [2.107, 8.899, 28.144], [2.194, 10.227, 26.065], [0.154, 5.942, 30.125], [0.018, 7.543, 32.345], [2.181, 8.974, 32.295], [2.1, 10.318, 30.207], [4.1, 11.721, 26.069], [4.039, 1.338, 28.117], [6.205, 2.786, 28.111], [6.225, 4.377, 26.073], [4.04, 0.035, 30.211], [4.048, 1.339, 32.332], [6.223, 2.813, 32.347], [6.138, 4.526, 30.214], [4.105, 5.904, 26.057], [4.105, 7.444, 28.206], [6.194, 8.823, 28.087], [6.11, 10.272, 26.068], [4.036, 6.022, 30.219], [4.091, 7.442, 32.242], [6.092, 8.882, 32.368], [6.234, 10.378, 30.215]]}, "superlattice_after_relaxing": {"cell_A": [[8.323, 0.0, 0.0], [0.0, 11.77, 0.0], [0.0, 0.0, 33.352]], "symbols": ["Cd", "Se", "Mg", "Se", "Mg", "S", "Cd", "Se", "Mg", "S", "Mg", "Se", "Mg", "Se", "Cd", "S", "Mg", "Se", "Mg", "Se", "Mg", "Se", "Cd", "Se", "Mg", "Se", "Mg", "S", "Mg", "Se", "Mg", "S", "Cd", "Se", "Mg", "Se", "Mg", "S", "Cd", "Se", "Mg", "S", "Mg", "Se", "Mg", "Se", "Cd", "S", "Mg", "Se", "Mg", "Se", "Mg", "Se", "Cd", "Se", "Mg", "Se", "Mg", "S", "Mg", "Se", "Mg", "S", "In", "As", "Ga", "As", "Ga", "As", "Ga", "As", "In", "As", "Ga", "As", "In", "Sb", "Ga", "As", "Ga", "As", "In", "As", "Ga", "As", "In", "Sb", "In", "As", "Ga", "As", "Ga", "As", "Ga", "Sb", "In", "As", "Ga", "As", "Ga", "As", "Ga", "As", "In", "As", "Ga", "As", "In", "Sb", "Ga", "As", "Ga", "As", "In", "As", "Ga", "As", "In", "Sb", "In", "As", "Ga", "As", "Ga", "As", "Ga", "Sb"], "positions_A": [[8.297, 11.711, 0.892], [8.315, 1.311, 3.182], [2.098, 2.743, 3.063], [2.103, 4.286, 0.975], [8.313, 11.551, 5.237], [8.317, 1.23, 7.21], [2.034, 2.768, 7.236], [2.062, 4.335, 5.079], [0.029, 5.796, 1.307], [8.312, 7.328, 3.226], [2.019, 8.711, 3.164], [2.154, 10.198, 1.051], [8.317, 5.853, 5.186], [8.251, 7.248, 7.311], [2.09, 8.746, 7.201], [2.061, 10.211, 5.105], [4.231, 11.664, 1.003], [4.184, 1.28, 3.143], [6.239, 2.77, 3.167], [6.222, 4.368, 1.171], [4.175, 11.48, 5.169], [4.165, 1.183, 7.269], [6.286, 2.767, 7.266], [6.264, 4.342, 5.15], [4.138, 5.887, 1.005], [4.173, 7.324, 3.124], [6.305, 8.778, 3.11], [6.193, 10.177, 1.027], [4.168, 5.781, 5.165], [4.238, 7.225, 7.259], [6.237, 8.822, 7.26], [6.265, 10.155, 5.176], [8.263, 11.626, 9.351], [8.309, 1.336, 11.538], [2.09, 2.778, 11.448], [2.061, 4.32, 9.398], [8.315, 11.558, 13.587], [8.321, 1.228, 15.592], [2.03, 2.81, 15.714], [2.057, 4.308, 13.497], [-0.0, 5.851, 9.457], [8.306, 7.307, 11.447], [2.012, 8.695, 11.531], [2.119, 10.149, 9.432], [8.319, 5.821, 13.404], [8.281, 7.332, 15.481], [2.098, 8.895, 15.636], [2.057, 10.227, 13.446], [4.237, 11.561, 9.413], [4.171, 1.287, 11.49], [6.228, 2.787, 11.426], [6.259, 4.327, 9.402], [4.162, 11.49, 13.527], [4.157, 1.18, 15.679], [6.286, 2.798, 15.582], [6.253, 4.332, 13.426], [4.159, 5.794, 9.38], [4.168, 7.297, 11.465], [6.299, 8.755, 11.437], [6.204, 10.103, 9.365], [4.153, 5.753, 13.506], [4.202, 7.284, 15.558], [6.22, 8.861, 15.54], [6.258, 10.18, 13.468], [-0.011, 11.764, 17.847], [0.131, 1.606, 19.916], [2.132, 3.048, 19.869], [2.073, 4.36, 17.81], [0.133, 0.157, 21.903], [0.137, 1.579, 23.9], [2.125, 3.035, 23.984], [2.217, 4.467, 21.92], [0.023, 5.958, 17.76], [0.027, 7.691, 19.711], [2.105, 9.04, 19.851], [2.167, 10.335, 17.789], [0.146, 6.06, 21.753], [0.023, 7.66, 23.989], [2.186, 9.102, 23.978], [2.106, 10.454, 21.903], [4.147, 11.728, 17.857], [4.044, 1.494, 19.784], [6.212, 2.949, 19.717], [6.261, 4.433, 17.596], [4.043, 0.186, 21.877], [4.048, 1.482, 23.996], [6.226, 2.949, 24.009], [6.128, 4.648, 21.86], [4.152, 5.917, 17.846], [4.111, 7.578, 19.893], [6.199, 8.955, 19.78], [6.132, 10.303, 17.728], [4.032, 6.156, 21.906], [4.096, 7.572, 23.923], [6.099, 9.005, 24.055], [6.229, 10.507, 21.907], [0.035, 11.83, 26.052], [0.132, 1.572, 28.207], [2.137, 3.013, 28.148], [2.104, 4.346, 26.08], [0.125, 0.161, 30.211], [0.131, 1.561, 32.215], [2.125, 2.995, 32.158], [2.21, 4.5, 30.17], [0.057, 5.955, 26.152], [0.031, 7.688, 28.116], [2.105, 9.038, 28.153], [2.197, 10.363, 26.076], [0.148, 6.115, 30.193], [0.03, 7.538, 32.534], [2.153, 8.999, 32.225], [2.095, 10.452, 30.212], [4.111, 11.853, 26.059], [4.042, 1.469, 28.095], [6.206, 2.92, 28.133], [6.228, 4.505, 26.086], [4.041, 0.182, 30.188], [4.023, 1.457, 32.286], [6.206, 2.892, 32.293], [6.138, 4.685, 30.23], [4.109, 6.029, 26.071], [4.102, 7.577, 28.206], [6.192, 8.944, 28.111], [6.114, 10.395, 26.091], [4.038, 6.191, 30.239], [4.09, 7.511, 32.312], [6.13, 8.893, 32.343], [6.229, 10.497, 30.252]]}, "run_times": ["r²SCAN+rVV10 relaxation of a strained layer in VASP, 2 runs (32 atoms): 2,239 to 7,685 s each on 16 vCPUs (AMD EPYC).", "r²SCAN and HSE06 levels of a strained layer in VASP, 2 runs (32 atoms): 1,785 to 2,853 s each on 16 vCPUs (AMD EPYC).", "r²SCAN levels of a strained layer, without and with spin–orbit coupling, in VASP, 2 runs (32 atoms): 814 to 1,518 s each on 16 vCPUs (AMD EPYC).", "r²SCAN relaxation of the superlattice in VASP (128 atoms): 4,812 s on 60 vCPUs (AMD EPYC)."]}